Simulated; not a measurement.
{"property": "core-level binding energies and their shifts (XPS)", "surface": "bare Al(111)", "species": "What this step leaves on the surface.", "step": "Dissociative adsorption, on bare Al(111): W(CO)₆ dissociates at its bond to CO", "equation": "W(CO)₆ → W(CO)₅* + CO*", "notation": "A star marks what is bound to the surface. CO is carbonyl.", "molecules": ["W(CO)₆, hexacarbonyltungsten"], "structure_from": "r²SCAN+rVV10 in our DFT code relaxed it, after a search with a learned potential. In that functional the step's energy is -0.62 eV, where a negative one is downhill. That doesn't show that the step occurs, and the product may have lower forms.", "series": ["Core levels after a step on several surfaces: W(CO)₆ dissociates at its bond to CO, changing the surface", "Core levels after a step on bare Al(111): M(CO)₆ dissociates at its bond to CO, changing the central atom M", "Core levels after a step on bare Al(111): WL₆ dissociates at its bond to L, changing the ligand L", "Core levels after a step on bare Al(111): W(CO)₆ loses one CO after another, the first as it arrives from the gas, changing the number of ligands already lost"], "slab": "The slab was cut from the bulk crystal, with 4 atomic layers. The lowest 2 are held at the bulk's places. Here its cell has 64 Al, W, 6 C and 6 O in all, on 1.10 nm², which makes 0.91 of the added species per nm².", "definition": "A binding energy is the energy that takes one electron out of that atom's core shell, with the other electrons relaxed and the nuclei held, as in the main line of an X-ray photoelectron spectrum (XPS). It counts from the Fermi level. For a shift from a gas, the clean face's work function is added. A shift is this line less the other, so that a positive one is a higher binding energy. Its initial-state part is the change in the depth of the shell's Kohn–Sham level without a hole, and its final-state part is the rest, which is negative where the hole is better screened. Satellites, multiplets and vibrations are left out.", "method": "Plane-wave PAW DFT in VASP 6.6.1, in r²SCAN, RPBE and PBEsol, all on that one structure, with a cutoff of 450 eV, real-space projectors, Gaussian smearing of 0.15 eV, a Γ-centred 3×3 mesh, and the Coulomb kernel cut off across the vacuum. The PAW files are Al_GW, W_sv_GW, C and O. Each energy is the difference of two self-consistent total energies, with and without the hole (ΔSCF). The hole is spherical and has no spin, and the rest of the core is frozen. The runs have no spin. The electron goes to the Fermi level. Our own classical correction, for a charge and its mirror image with the calculated dipole, takes out the repulsion of the hole's periodic images. Charges are Bader's, from critic2, and count the hole's own. They're only a rough guide to a shift, since a hole makes its atom's basin swell, and the border between two atoms of one element moves easily. So a species' gain of Bader electrons overstates what the hole draws from the slab, most of all where its atom is bonded to the surface. A bond here is a distance within about 0.4 Å of the sum of two covalent radii.", "scale": "The calculation gives only differences, so each functional is made to match one measured line of each element, which no shift depends on: W 4f7/2 at 31.4 eV from the Fermi level in tungsten (as given by the X-Ray Data Booklet); C 1s at 290.84 eV in CH4 gas (as given by Wang and Chong, 2025); O 1s at 539.9 eV in H2O gas (as given by Ozaki et al., 2016); Al 2p3/2 at 72.7 eV from the Fermi level in aluminium (as given by Preobrajenski et al., 2021).", "known_errors": "Our lab check was on faces of metals, clean and with atoms or small molecules. r²SCAN missed 19 measured shifts of the substrate's own top atoms by 0.07 eV on average, or 20% of their mean size (RPBE by 0.06 eV and PBEsol by 0.06 eV), and by 0.1 at most, and had the right sign in 15 of the 15 of 0.2 eV or more. It missed 34 binding energies by 0.20 eV on average, or 0.05% (RPBE by 0.26 eV and PBEsol by 0.27 eV), and by 0.7 at most. In a change of those from one species or surface to another it missed by 0.29 eV, or 23% of the changes' mean size. That met our own marks. It had no case like this one, with such a species on this sort of substrate, so these values' errors may be larger. A transition metal's own line in a compound is less sure: r²SCAN missed 6 measured shifts of Ti, Cr, Fe and Co between gases by 0.45 eV on average, or 18% (HSE06 by 0.30 eV). The scale of W is set in a metallic crystal, and carries over to other materials less well. On such scales r²SCAN's binding energies of gases were off from measurements by -0.1 to +0.1 eV for Sn, -1.2 to -0.3 eV for Ti, -1.1 to -0.3 eV for Cr, +0.3 to +0.4 eV for Fe and +0.2 to +0.9 eV for Co (at most 0.3%), and no other element was tested. A distance between such a line and another element's has that error too, and shifts between like compounds should be surer. On the molecules by which we chose the PAW files, r²SCAN's shifts differed on average from those of all-electron PySCF, whose whole core relaxes, by 0.07 eV for W (1%; 4 molecules; 0.03 eV in the final-state part alone), 0.05 eV for C (1%; 10 molecules; 0.03 eV in the final-state part alone), 0.03 eV for O (2%; 8 molecules; 0.05 eV in the final-state part alone) and 0.15 eV for Al (6%; 6 molecules; 0.09 eV in the final-state part alone). In tests on Al, Cu or Ru, a line moved by 0.02 eV on average and 0.07 at most with the holes twice as far apart, at the same coverage (6 holes, in PBEsol); by 0.01 eV on average and 0.02 at most with a finer k-mesh (6 holes, in PBEsol); by 0.04 eV on average and 0.14 at most with a cutoff of 600 eV and exact projectors (6 holes, in r²SCAN). At the top of a tall species the holes' distance moved one by 0.11 eV. No thicker slab of a metal was tested. No shift of a surface species from a free molecule was checked against measurements, and such a one also has the error of the face's vacuum level. The lines are for this coverage, and include the field of the species in the other cells. In three PBEsol tests outside metals, a quarter of the coverage moved a line by 0.14 to 0.37 eV, or 14 to 27% of the species' change to the vacuum level. A line also depends on its structure: bonds 0.02 Å shorter moved one molecule's Hf 4f by 0.22 eV.", "substrate": {"about": "Its own lines are of a hole in a supercell of 64 atoms of the bulk crystal, at the slab's calculated lattice. The scales' crystals have lattices of their own, so even a pure metal's line can differ a little from the one that sets its scale.", "binding_energy_eV": {"Al 2p3/2": {"r²SCAN": 72.65, "RPBE": 72.64, "PBEsol": 72.64}}, "clean_face's_work_function_eV": {"r²SCAN": 4.07, "RPBE": 3.97, "PBEsol": 4.1}, "work_function_with_the_species_in_r²SCAN_eV": 4.6}, "lines": [{"line": "W 4f7/2", "atom": "W1", "which_is": "W in C5O5W, bonded to 5 C, and to 3 Al of the surface", "atoms_like_it_with_itself": 1, "bond_lengths_ang": {"C": [1.99, 2.04, 2.04, 2.05, 2.05], "surface Al": [3.01, 3.03, 3.04]}, "height_over_the_clean_face's_outermost_heavy_atom_ang": 2.7, "binding_energy_eV": {"r²SCAN": 31.73, "RPBE": 31.7, "PBEsol": 31.67}, "in_r²SCAN": {"bader_charge_without_and_with_the_hole_e": [1.15, 0.77], "species'_gain_of_bader_electrons_with_the_hole": 0.92, "correction_for_the_hole's_images_already_included_eV": -0.02}}, {"line": "C 1s", "atom": "C2", "which_is": "C in CO, bonded to O, and to Al of the surface", "atoms_like_it_with_itself": 1, "bond_lengths_ang": {"O": [1.14], "surface Al": [2.02]}, "height_over_the_clean_face's_outermost_heavy_atom_ang": 2.1, "binding_energy_eV": {"r²SCAN": 285.85, "RPBE": 285.63, "PBEsol": 285.85}, "in_r²SCAN": {"bader_charge_without_and_with_the_hole_e": [0.66, 0.0], "species'_gain_of_bader_electrons_with_the_hole": 1.11, "correction_for_the_hole's_images_already_included_eV": 0.0}}, {"line": "O 1s", "atom": "O3", "which_is": "O in C5O5W, bonded to C", "atoms_like_it_with_itself": 5, "bond_lengths_ang": {"C": [1.15]}, "height_over_the_clean_face's_outermost_heavy_atom_ang": 3.2, "binding_energy_eV": {"r²SCAN": 532.71, "RPBE": 532.6, "PBEsol": 532.71}, "in_r²SCAN": {"bader_charge_without_and_with_the_hole_e": [-1.16, -0.74], "species'_gain_of_bader_electrons_with_the_hole": 0.88, "range_of_the_like_atoms'_initial-state_shifts_from_this_one_eV": [-0.02, 0.1], "correction_for_the_hole's_images_already_included_eV": -0.01}}, {"line": "C 1s", "atom": "C4", "which_is": "C in C5O5W, bonded to O and W", "atoms_like_it_with_itself": 5, "bond_lengths_ang": {"O": [1.15], "W": [2.05]}, "height_over_the_clean_face's_outermost_heavy_atom_ang": 2.9, "binding_energy_eV": {"r²SCAN": 286.24, "RPBE": 286.05, "PBEsol": 286.27}, "in_r²SCAN": {"bader_charge_without_and_with_the_hole_e": [0.74, 0.09], "species'_gain_of_bader_electrons_with_the_hole": 0.95, "correction_for_the_hole's_images_already_included_eV": 0.0}}, {"line": "O 1s", "atom": "O5", "which_is": "O in CO, bonded to C", "atoms_like_it_with_itself": 1, "bond_lengths_ang": {"C": [1.14]}, "height_over_the_clean_face's_outermost_heavy_atom_ang": 3.2, "binding_energy_eV": {"r²SCAN": 532.68, "RPBE": 532.58, "PBEsol": 532.65}, "in_r²SCAN": {"bader_charge_without_and_with_the_hole_e": [-1.1, -0.72], "species'_gain_of_bader_electrons_with_the_hole": 1.14, "correction_for_the_hole's_images_already_included_eV": 0.0}}, {"line": "Al 2p3/2", "atom": "Al6", "which_is": "surface Al bonded to 9 Al, and to W of the species", "atoms_like_it_with_itself": 3, "bond_lengths_ang": {"Al": "2.82 to 2.94", "species W": [3.03]}, "height_over_the_clean_face's_outermost_heavy_atom_ang": 0.1, "binding_energy_eV": {"r²SCAN": 72.77, "RPBE": 72.81, "PBEsol": 72.82}, "shifts": [{"from": "the substrate's own line", "eV": {"r²SCAN": 0.12, "RPBE": 0.16, "PBEsol": 0.18}, "initial-state_part_in_r²SCAN_eV": 0.18, "final-state_part_in_r²SCAN_eV": -0.06}], "in_r²SCAN": {"bader_charge_without_and_with_the_hole_e": [0.19, -1.17], "correction_for_the_hole's_images_already_included_eV": 0.0}}, {"line": "Al 2p3/2", "atom": "Al7", "which_is": "surface Al bonded to 9 Al, and to C of the species", "atoms_like_it_with_itself": 1, "bond_lengths_ang": {"Al": "2.81 to 2.90", "species C": [2.02]}, "height_over_the_clean_face's_outermost_heavy_atom_ang": 0.1, "binding_energy_eV": {"r²SCAN": 72.93, "RPBE": 72.93, "PBEsol": 72.91}, "shifts": [{"from": "the substrate's own line", "eV": {"r²SCAN": 0.28, "RPBE": 0.29, "PBEsol": 0.27}, "initial-state_part_in_r²SCAN_eV": 0.19, "final-state_part_in_r²SCAN_eV": 0.09}], "in_r²SCAN": {"bader_charge_without_and_with_the_hole_e": [0.61, -0.72], "correction_for_the_hole's_images_already_included_eV": 0.0}}], "agreement_of_the_functionals": {"shifts_whose_sign_they_agree_on": 2, "shifts_whose_sign_they_disagree_on": 0, "their_mean_span": "0.04 eV, or 18% of the shifts' mean size"}, "clean_face's_top_atoms'_binding_energies_in_r²SCAN_eV": ["Al bonded to 9 Al, 0.0 Å deep: 72.58", "Al bonded to 12 Al, 2.3 Å deep: 72.63"], "structure": {"about": "In Å, with z along the outward normal. The atoms with lines are numbered, and the rest of the species and the slab's nearest atoms follow.", "cell_ang": [[11.281, 0.0, 0.0], [-5.641, 9.77, 0.0], [0.0, 0.0, 23.0]], "atoms": ["W1 0.00 0.00 0.00", "C2 4.46 -4.26 -0.63", "O3 -2.21 2.25 0.47", "C4 -1.43 1.45 0.17", "O5 4.59 -4.40 0.50", "Al6 -1.40 0.81 -2.56", "Al7 4.24 -4.07 -2.63", "C -1.44 -1.43 0.26", "O -2.23 -2.20 0.57", "C 1.45 -1.42 0.26", "O 2.25 -2.19 0.55", "C -0.01 0.05 1.99", "O -0.01 0.08 3.13", "C 1.43 1.45 0.19", "O 2.21 2.24 0.50", "Al 2.85 -1.63 -2.77", "Al 1.42 0.81 -2.56", "Al 5.66 -6.50 -2.76", "Al 5.65 -1.63 -2.72", "Al -4.22 0.81 -2.71", "Al 0.01 -1.63 -2.53", "Al 7.07 -4.07 -2.73", "Al -2.83 -1.63 -2.76", "Al 2.83 -6.51 -2.75", "Al 1.41 -4.06 -2.73", "Al -1.38 -0.80 -4.94", "Al 0.01 1.60 -4.96", "Al 5.64 -3.26 -5.02", "Al 4.24 -5.68 -5.03", "Al 2.83 -3.26 -5.03", "Al -2.80 1.62 -5.03", "Al 8.48 -6.51 -2.73"]}, "run_times": ["the ground state of a slab in VASP, in PBEsol and then RPBE and then r²SCAN (77 atoms): 1,016 s on 16 vCPUs (AMD EPYC).", "a core hole of a slab in VASP, in PBEsol and then RPBE and then r²SCAN, 7 runs (77 atoms): 628 to 2,556 s each on 16 vCPUs (AMD EPYC, Intel Xeon)."]}